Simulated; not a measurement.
{"formula": "Ca2CeH8", "space_group": "Immm", "property": "orbital make-up of the electronic states", "method": {"name": "r²SCAN, with Löwdin's projections of the states", "program": "our DFT code", "known_error": "In our tests on 61 crystals, our DFT code and VASP agreed within 0.05 eV on a centre and 1 point on a share nine times in ten, but another choice of orbitals often changes a share by 10 to 60% of itself, and typically moves a centre by 0.1 eV, or by 0.3 for an early metal's d and 0.7 for a metal's p."}, "notes": ["Our DFT code projects the states on free atoms' orbitals, made orthogonal by Löwdin's method, and our own script averages over energy, so counts and shares are approximate.", "A shell's centre is the mean energy of the middle 80% of its filled states, over all its element's atoms, and its marks are the means around their 10% and 90% points. Its count includes its share of the bonds, so a formally empty shell has one too.", "Energies are from the valence-band top, and states are counted down to −12 eV, or −17 for Ce 5d. A shell may have gaps between its marks, so its centre is a mean and needn't be a level. Weight in a distant band can pull a mark far out, and the centre too.", "The shares of the highest filled and the lowest empty state are means over any states that are degenerate with them. Those within 0.3 eV can differ, since a flatter band nearby can outweigh that state.", "The rest of the states lies in shells that aren't named, such as most elements' outer s, or in no orbital, as between the atoms. Most metals' empty p shells aren't projected on, so their neighbours' counts and shares take in part of that weight.", "The empty d shell of Ca is projected on for the shares, and not for the counts.", "The d shells of Ca and Ce are wide enough to take in part of the neighbours' states, so their weight in the filled states can be too high.", "These states are calculated without spin–orbit coupling, which would split Ce 4f.", "The remaining notes are on the crystal's structure and ground state.", "r²SCAN leaves the 4f electron of trivalent Ce at the Fermi level, which can make an insulator a metal. A partly filled 4f shell has several states in r²SCAN, and a calculation can end in one that is up to 0.1 eV per atom above the lowest.", "The gap in r²SCAN is typically 20 to 30% too narrow, by our tests."], "values": {"filled_shells": {"Ce 5d": {"electrons_per_atom": 2.6, "centre_eV": -2.34, "lower_mark_eV": -3.6, "upper_mark_eV": -0.7}, "Ce 4f": {"electrons_per_atom": 0.9, "centre_eV": -0.8, "lower_mark_eV": -1.8, "upper_mark_eV": -0.2}, "H 1s": {"electrons_per_atom": 1.3, "centre_eV": -2.23, "lower_mark_eV": -4.0, "upper_mark_eV": -0.7}}, "shares_within_0.3_eV_of_the_valence_band_top_percent": {"H 1s": 50, "Ce 4f": 31, "Ce 5d": 11, "Ca 3d": 7, "the rest": 1}, "shares_within_0.3_eV_of_the_conduction_band_bottom_percent": {"Ce 4f": 96, "Ca 3d": 1, "H 1s": 1, "Ce 5d": 1, "the rest": 1}, "shares_of_the_highest_filled_state_percent": {"Ce 4f": 55, "H 1s": 44, "the rest": 1}, "shares_of_the_lowest_empty_state_percent": {"Ce 4f": 100}}, "structure": {"cell": {"a": 3.609, "b": 5.574, "c": 11.13}, "sites": [["Ca", "4i", 0, 0, 0.3217], ["Ce", "2a", 0, 0, 0], ["H", "4h", 0, 0.2313, 0.5], ["H", "4j", 0.5, 0, 0.1375], ["H", "8l", 0, 0.2592, 0.1537]], "relaxed_in": "r²SCAN", "starting_structure": "a calculated one from the Alexandria database"}, "ground_state": {"method": "r²SCAN", "program": "our DFT code", "energy_above_hull_meV_per_atom": 39, "magnetic_order": "none"}, "run_times": {"this_property": ["Our DFT code, r²SCAN single point with density of states, 2 runs (11 atoms, 7×7×7 k-mesh, 16×16×16 k-mesh for the density of states): 12 to 14 s each on 16 vCPUs (AMD EPYC).", "Of these, the runs added for the analysis of the shells (methods run: r²SCAN) used 3.2 vCPU-minutes.", "Of these, the runs added for the analysis of the band edges (methods run: r²SCAN) used 3.7 vCPU-minutes.", "A calculation may also rest on runs that weren't added for it."]}}